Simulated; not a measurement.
{"formula": "ThIrAl", "space_group": "P-62m", "property": "Mössbauer parameters", "of": {"nucleus": "193Ir"}, "method": {"name": "r²SCAN", "program": "dft", "known_error": "These runs use's own PAW data, which differ from the ground state's."}, "notes": ["Spin–orbit coupling is left out, which can move the gradients at and beside Th and Ir. In our tests it moved some heavy elements' by next to nothing, and Bi's in Bi₂Se₃ by over half."], "caution": "The crystal's structure or ground state is in some doubt; see the notes after the results.", "values": {"sites": {"Ir1": {"isomer_shift_mm_per_s": 1.1, "quadrupole_splitting_mm_per_s": -2.5, "Vzz_1e21_V_per_m2": -16.2, "asymmetry": 0, "Vzz_axis": "along c"}, "Ir2": {"isomer_shift_mm_per_s": 2.12, "quadrupole_splitting_mm_per_s": 4.91, "Vzz_1e21_V_per_m2": 31.8, "asymmetry": 0, "Vzz_axis": "along c"}}, "mean_isomer_shift_mm_per_s": 1.78}, "structure": {"cell": {"a": 7.183, "c": 4.159}, "sites": [["Th", "3f", 0.4206, 0, 0], ["Ir", "1a", 0, 0, 0], ["Ir", "2d", "1/3", "2/3", 0.5], ["Al", "3g", 0.7734, 0, 0.5]], "relaxed_in": "r²SCAN", "starting_structure": "a calculated one from the Materials Project"}, "ground_state": {"method": "r²SCAN", "program": "dft", "energy_above_hull_meV_per_atom": 0, "magnetic_order": "none"}, "notes_on_the_results": {"notes": ["The parameters are for atoms at rest. Velocities are for the γ ray of 73 keV. The splitting has the sign of eQVzz, for the ground level's tabulated quadrupole moment Q of +751 mb (Stone, IAEA, INDC(NDS)-0833, 2021). A site's number counts its element's sites in the structure's order.", "By Löwdin's projections in the DFT code, Ir1's d orbitals hold 8.03 electrons, and dxy + dx²−y² − (dxz + dyz)/2 − dz² is +0.01, with z along the axis of Vzz; Ir2's d orbitals hold 8.00 electrons, and dxy + dx²−y² − (dxz + dyz)/2 − dz² is +0.04, with z along the axis of Vzz. These counts move charge from anions to cations, so they compare only between sites with like neighbours, and to about 0.03 electron. A positive imbalance makes Vzz more positive, but uneven p orbitals, which aren't counted, often outweigh it.", "The isomer shift is against Ir metal, from the density at the nucleus by a straight line that is fitted to the measured shifts of 7 sites. So few sites make the known error itself unsure, and five of them are complex ions, which we calculated in salts of our own choice.", "The remaining notes are on the crystal's structure and ground state.", "Learned potentials relaxed some other structures of this formula and put them higher, and DFT didn't calculate them, so one may still be lower."]}, "run_times": {"this_property": ["r²SCAN single point with electric field gradients (9 atoms, 2,880 k-points): 3.3 min on 4 vCPUs (Intel Xeon).", "r²SCAN single point with electric field gradients on a coarser k-mesh as a check (9 atoms, 1,215 k-points): 51 s on 4 vCPUs (Intel Xeon).", "r²SCAN single point (9 atoms, 588 k-points): 34 s on 4 vCPUs (AMD EPYC).", "Together these used 19 vCPU-minutes."]}}